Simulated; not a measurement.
{"formula": "Ho4FeGa12", "space_group": "Im-3m", "property": "plasma frequency and Fermi velocity", "method": {"name": "r²SCAN", "program": "Our DFT code and BoltzTraP2 26.3.1", "known_error": "In our tests on 28 metals, its plasma frequencies missed the measured ones by 13% in the median and were mostly too high, most of all in the magnets Fe and FeSn, at 1.7 and 2.6 times the measured."}, "notes": ["BoltzTraP2 interpolated the bands from 1140 irreducible k-points. The sums over the Fermi surface are at 300 K, without spin–orbit coupling. The plasma frequency is Drude's, unscreened. All electrons are taken to have one mean free path λ, which isn't calculated. Correlations that make electrons heavier are left out.", "These are the figures of the magnetic order that is given, and can change much with that order.", "The remaining notes are on the crystal's structure and ground state.", "Ho is calculated as trivalent, with its 4f electrons held in the core, so their moment and levels are left out. Its PAW file is pslibrary's, regenerated with an added f projector that was set by agreement with VASP.", "r²SCAN puts the magnetic metals Cr, Fe and Co too low in energy beside many of their compounds, so one that has been made can seem unstable, most of all where that element is among its competing phases.", "r²SCAN can give a metal moments that are too large, or that the real one lacks, and can choose the wrong order."], "values": {"plasma_frequency_eV": 4.01, "rms_fermi_velocity_1e5_m_per_s": 6.31, "resistivity_times_mean_free_path_1e-16_ohm_m2": 21.0, "spin_polarisation_of_current_percent": -22}, "structure": {"cell": {"a": 8.501}, "sites": [["Ho", "8c", 0.25, 0.25, 0.25], ["Fe", "2a", 0, 0, 0], ["Ga", "12d", 0.25, 0, 0.5], ["Ga", "12e", 0.2893, 0, 0]], "relaxed_in": "r²SCAN", "starting_structure": "a measured one from the Crystallography Open Database"}, "ground_state": {"method": "r²SCAN", "program": "our DFT code", "energy_above_hull_meV_per_atom": 2, "magnetic_order_without_4f_moments": "ferromagnetic"}, "notes_on_the_results": {"notes": ["The mean plasma frequency is 2.51 eV for the majority spin and 3.13 eV for the minority spin, which add in squares. In these sums the two spins have 0.10 and 0.18 states per eV and atom, with root-mean-square velocities of 6.74 and 6.07 × 10⁵ m/s. With one relaxation time, the current's spin polarisation is 22%, in favour of the minority spin."]}, "run_times": {"this_property": ["Our DFT code, r²SCAN single point with band energies, 12 runs (17 atoms, 256 k-points, spin-polarised): from 19 s (bands at 20 k-points) to 85 s (bands at 444 k-points) on 16 vCPUs (AMD EPYC), summing to 12 min.", "BoltzTraP2, band interpolation and Boltzmann transport, 6 runs (17 atoms): from 9 s (12 bands, 20 irreducible k-points) to 30 s (13 bands, 1,140 irreducible k-points) on 4 vCPUs (AMD EPYC), summing to 91 s.", "Together these used 3.4 vCPU-hours."]}}